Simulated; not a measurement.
{"formula": "NiRhIrPt", "space_group": "P4mm", "property": "relaxed structure and formation energy", "method": {"name": "r²SCAN", "program": "dft", "known_error": "On magnetic metals in our tests, it missed measured formation enthalpies by 0.08 eV per atom and volumes by 2% on average. Its competing phases and elements may have used any of our builds. Put on one zero, their energies agreed within 0.13 meV per atom in nine of ten, but about one magnetic run in fifty ended in another state."}, "notes": ["A learned potential took the relaxation's first steps, and DFT finished it. No distortion of lower symmetry was looked for, except any that an order of spins or orbitals brings, so the crystal may be unstable against one.", "The values with spin–orbit coupling rest on a further run, with no atom moved and the spins started along c. All the others leave it out.", "The hull is built from a list of measured and predicted phases of these elements, in the same method. Most of those were relaxed by a learned potential and then loosely by DFT, which in a few left the potential's cell as it was.", "In our tests the cohesive energies of 22 transition metals missed by 0.4 eV per atom on average, and a compound carries its elements' errors in proportion.", "The states at the Fermi level are averaged over about 0.1 eV.", "The formation energy is relative to ferromagnetic fcc Ni, fcc Rh, fcc Ir and fcc Pt.", "Our list of phases has no other structure of this formula, so none was compared.", "r²SCAN can give a metal moments that are too large, or that the real one lacks, and can choose the wrong order."], "caution": "Some of these results are doubtful; see the notes after them.", "structure": {"cell": {"a": 2.703, "c": 7.383}, "sites": [["Ni", "1a", 0, 0, 0], ["Rh", "1a", 0, 0, 0.4841], ["Ir", "1b", 0.5, 0.5, 0.2329], ["Pt", "1b", 0.5, 0.5, 0.7564]], "relaxed_in": "r²SCAN", "before_relaxation": {"source": "a calculated one from the Alexandria database", "space_group": "P4mm", "cell": {"a": 2.722, "c": 7.491}, "sites": [["Ni", "1a", 0, 0, 0], ["Rh", "1a", 0, 0, 0.4814], ["Ir", "1b", 0.5, 0.5, 0.2318], ["Pt", "1b", 0.5, 0.5, 0.7537]]}}, "values": {"formation_energy_eV_per_atom": -0.044, "energy_above_hull_meV_per_atom": 35, "cohesive_energy_eV_per_atom": 5.77, "band_gap_eV": 0.0, "states_at_fermi_level_per_eV_per_atom": 0.92, "unenhanced_sommerfeld_coefficient_mJ_per_K2_per_mol_of_atoms": 2.17, "density_g_per_cm3": 16.9, "volume_Å3_per_atom": 13.49, "magnetic_order": "antiferromagnetic", "kind_of_order_is_decided_in_this_method": false, "net_moment_μB_per_formula_unit": 0.0, "formation_energy_with_spin_orbit_eV_per_atom": -0.047, "band_gap_with_spin_orbit_eV": 0.0, "states_at_fermi_level_with_spin_orbit_per_eV_per_atom": 0.98, "dimensions_of_bonding": 3, "is_polar": true, "nearest_neighbours_Å": {"Ni–Ir": 2.57, "Ni–Pt": 2.62, "Rh–Ir": 2.66}, "neighbours": {"Ni": "4 Ir at 2.57 Å, 4 Pt at 2.62 Å and 4 Ni at 2.70 Å [cuboctahedron]", "Rh": "4 Ir at 2.66 Å, 4 Rh at 2.70 Å and 4 Pt at 2.77 Å [cuboctahedron]", "Ir": "4 Ni at 2.57 Å, 4 Rh at 2.66 Å and 4 Ir at 2.70 Å [cuboctahedron]", "Pt": "4 Ni at 2.62 Å, 4 Pt at 2.70 Å and 4 Rh at 2.77 Å [cuboctahedron]"}, "shortest_distances_of_other_pairs_Å": {"Ir–Pt": 3.52, "Ni–Rh": 3.57}, "lowest_mixture_of_other_formulas": [{"formula": "NiPt", "space_group": "P4/mmm", "share_of_atoms": 0.5, "formation_energy_eV_per_atom": -0.132, "structure_is_from": "the Materials Project"}, {"formula": "Rh4Ir5", "space_group": "I4/mmm", "share_of_atoms": 0.375, "formation_energy_eV_per_atom": -0.028, "structure_is_from": "OQMD"}, {"formula": "Rh2Ir", "space_group": "Immm", "share_of_atoms": 0.125, "formation_energy_eV_per_atom": -0.025, "structure_is_from": "Alexandria"}], "energy_above_that_mixture_meV_per_atom": 35}, "notes_on_the_results": {"notes": ["The magnetic order is undecided, since the lowest states are too close to rank with confidence."]}, "run_times": {"relaxation_and_ground_state": ["The learned potential PET-OMat, first guess at the structure, which DFT may not use (4 atoms): 9 s on 4 vCPUs (AMD EPYC).", "r²SCAN single point, 10 runs: from 8 s (4 atoms, 800 k-points, light settings) to 32 s (8 atoms, 400 k-points, spin-polarised, light settings) on 4 vCPUs (AMD EPYC), summing to 2.9 min.", "r²SCAN single point, 4 runs (spin-polarised): from 26 s (8 atoms, 1,944 k-points) to 74 s (16 atoms, 384 k-points, light settings) on 16 vCPUs (AMD EPYC), summing to 2.9 min.", "r²SCAN relaxation (4 atoms, 726 k-points, spin-polarised, 5 steps): 23 s on 4 vCPUs (AMD EPYC).", "r²SCAN relaxation, 2 runs (spin-polarised): 17 s (8 atoms, 384 k-points, 5 steps) and 23 s (4 atoms, 3,888 k-points, 6 steps) on 16 vCPUs (AMD EPYC).", "r²SCAN single point (8 atoms, 400 k-points, spin-polarised, light settings): 99 s on 4 vCPUs (AMD EPYC).", "r²SCAN single point with band energies (8 atoms, 1,944 k-points, bands at 205 k-points, spin-polarised): 37 s on 16 vCPUs (AMD EPYC).", "r²SCAN single point with density of states (8 atoms, 216 k-points, 1,728-point k-mesh for the density of states, spin-polarised): 16 s on 16 vCPUs (AMD EPYC).", "r²SCAN+SOC single point with density of states (8 atoms, 216 k-points, 1,728-point k-mesh for the density of states): 31 s on 16 vCPUs (AMD EPYC).", "Together these used 99 vCPU-minutes."]}}